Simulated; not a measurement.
{"material": "amorphous Ti₅₇Zr₂₃Pb₂₀ oxide", "nominal_atomic_percent": {"O": 64.29, "Pb": 7.14, "Ti": 20.36, "Zr": 8.21}, "how_its_cells_were_made": "The learned potential PET-MAD-S 1.6 cooled 6 melts of about 98 atoms (starting temperature 3400 to 4100 K) at 75 to 89 K/ps, with its pressure corrected to DFT's, to 45% of their starting temperature, and then to 300 K in a few ps. VASP, in r²SCAN+rVV10 without spin, then relaxed each glass's atoms and volume at 0 K. Springs kept the hot anions from pairing. So fast a quench leaves more disorder than a real glass has, and the composition may really crystallise or unmix.", "cell": "Number 1 of 6. One cell's values scatter about the glass's.", "atoms_in_the_cell": {"O": 63, "Pb": 7, "Ti": 20, "Zr": 8}, "structure": {"method": "A learned potential's quench, last relaxed in r²SCAN+rVV10 by our DFT code.", "cubic_cell_side_angstrom": 10.76, "positions_angstrom": {"O": [[8.26, 3.72, 3.34], [1.62, 5.33, 9.67], [7.28, 1.61, 1.5], [9.33, 1.07, 5.25], [6.82, 6.87, 2.24], [0.09, 6.87, 5.89], [2.82, 5.11, 4.07], [3.95, 7.04, 2.57], [3.45, 10.66, 5.05], [4.8, 7.49, 8.38], [2.6, 9.12, 2.9], [2.51, 2.57, 0.51], [8.5, 10.56, 10.48], [7.66, 9.79, 3.6], [2.05, 5.15, 6.93], [1.18, 4.51, 2.04], [3.0, 0.44, 9.48], [2.11, 2.9, 8.7], [0.29, 0.85, 9.55], [1.0, 6.81, 3.52], [3.51, 5.22, 0.93], [4.84, 8.57, 5.88], [7.48, 8.17, 6.02], [3.07, 9.69, 0.53], [6.65, 0.03, 6.52], [6.22, 5.85, 10.63], [2.65, 2.17, 3.8], [2.57, 7.73, 5.49], [1.55, 7.28, 0.94], [10.75, 2.5, 3.4], [0.46, 4.3, 5.08], [9.99, 9.09, 5.89], [7.64, 4.75, 8.75], [3.99, 0.4, 2.3], [8.48, 4.13, 0.66], [4.43, 4.24, 9.3], [10.54, 8.98, 2.53], [4.2, 9.97, 7.7], [4.77, 7.89, 0.4], [2.18, 8.11, 8.86], [8.32, 5.48, 6.06], [0.83, 10.38, 4.48], [5.52, 6.37, 4.66], [1.4, 0.38, 1.78], [7.34, 7.36, 8.36], [5.25, 8.89, 3.54], [9.67, 6.42, 0.03], [7.42, 2.7, 5.66], [6.01, 9.95, 1.29], [5.78, 4.58, 6.96], [6.12, 9.86, 9.39], [9.34, 0.13, 7.67], [5.74, 4.3, 2.19], [0.27, 9.2, 10.6], [5.08, 1.44, 10.61], [10.34, 3.58, 9.55], [0.76, 1.85, 6.84], [10.19, 5.83, 8.3], [9.46, 3.33, 6.98], [1.54, 10.27, 7.18], [9.87, 8.4, 8.58], [9.14, 7.43, 3.98], [7.21, 2.14, 8.23]], "Pb": [[5.01, 4.16, 4.61], [5.84, 0.39, 4.06], [4.93, 2.07, 8.26], [9.28, 0.22, 2.75], [0.11, 2.31, 0.69], [9.68, 5.77, 2.31], [7.49, 7.96, 10.71]], "Ti": [[3.38, 0.95, 0.54], [2.4, 0.32, 3.47], [2.27, 6.07, 2.14], [1.62, 1.1, 8.36], [9.85, 10.14, 9.38], [6.6, 0.3, 0.09], [1.47, 3.53, 3.64], [1.61, 5.97, 5.44], [9.15, 4.9, 9.79], [7.96, 1.2, 6.89], [2.87, 4.17, 10.19], [4.32, 8.99, 1.84], [7.61, 4.11, 6.96], [10.73, 0.04, 6.1], [1.24, 9.22, 1.44], [5.34, 6.0, 1.42], [7.33, 3.38, 1.83], [3.12, 9.46, 6.34], [4.19, 7.55, 4.46], [0.0, 8.24, 4.32]], "Zr": [[9.11, 7.28, 6.94], [3.8, 8.97, 9.49], [5.74, 5.75, 8.65], [6.16, 8.92, 7.44], [0.59, 7.21, 9.65], [9.46, 3.1, 4.9], [0.58, 3.94, 7.73], [7.18, 7.9, 4.01]]}}, "density": {"method": "The volume that VASP's r²SCAN+rVV10 gave after the learned potential's quench.", "known_error": "It was 4% from the measured density (root mean square) in 45 oxide glasses and dense films.", "g_per_cm3": 5.53}, "thermal_conductivity": {"method": "Calculated by the harmonic theory of Allen and Feldman, in r²SCAN+rVV10 without spin, by our plane-wave PAW DFT code. That relaxed the cell's atoms again at its volume, to 0.003 eV/Å, and found its force constants by perturbation theory, at 500 eV and Γ. They were interpolated to 4×4×4 wavevectors, with the long-ranged forces of the Born charges. A mode's diffusivity sums its couplings to the others by the heat flux, and we gave that sum's delta function a Gaussian's standard deviation of 1.1 meV, which is four spacings of the lower half of the modes. The modes have Bose–Einstein statistics, and the structure is frozen at every temperature. Anharmonicity, the long free paths of sound waves, any electrons' heat and a film's interfaces are left out.", "known_error": "It usually reads low, and it failed its check on films. For about 55 bulk oxide glasses at room temperature, it gave a median 0.8 of the measured value, and 0.65 to 1.1 for eight in ten. About a quarter of those were measured as diffusivities, which we multiplied by our own heat capacities. For 19 oxide and nitride films the median was 0.8 too, but that range was 0.5 to 1.6, and it predicted the changes between one laboratory's films no better than assuming none. In–Zn and In–Ga–Zn oxides read 0.45 to 0.75, and no oxide of Hf or Zr could be checked. Other temperatures are nearly unchecked, and the cold values can be much lower still, as Si₃N₄'s was at 100 K.", "at_300_k_w_per_m_k": 0.924, "along_x_y_and_z_at_300_k_w_per_m_k": [0.887, 0.912, 0.974], "by_temperature_w_per_m_k": {"100 K": 0.409, "150 K": 0.606, "200 K": 0.75, "250 K": 0.851, "300 K": 0.924, "400 K": 1.01, "500 K": 1.06, "600 K": 1.1}}, "dielectric_response": {"method": "Perturbation theory in r²SCAN+rVV10 by our DFT code, on a shifted 2×2×2 mesh, with the ions' part from the harmonic modes at Γ. One soft mode can dominate that part in a cell.", "known_error": "These weren't themselves checked against measurements. In 356 oxide cells both constants were a median 2% above those of a method in VASP, whose static constant erred by about 25% against measured oxides. That one was 1.6 to 1.8 times too high for five of nine films with much La or Zr, and only 0.4 to 0.6 of the four highest measured constants, those of Nb₂O₅, SrTa₂O₆, LaLuO₃ and a bismuth borate.", "electronic_dielectric_constant": 5.36, "static_dielectric_constant": 32.7, "mean_born_charges_e": {"O": -2.7, "Pb": 3.38, "Ti": 5.1, "Zr": 5.54}}, "run_times": ["r²SCAN+rVV10 relaxation, perturbation theory with a field and Allen–Feldman sums in our DFT code (98 atoms): 551 s on 16 vCPUs (AMD EPYC)."]}